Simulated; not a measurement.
{"formula": "Al2O3", "space_group": "C2/m", "property": "point defect", "of": {"defect": "O vacancy", "site": ["O", "4i", 0.1606, 0, 0.6089]}, "method": {"name": "r²SCAN supercell at one k-point, searched from several starting structures in PBEsol, corrected for its size, and set against HSE06's band edges, with the energies of the states that are stable or nearly so from a larger supercell of 190 atoms", "program": "VASP 6.6.1, with our DFT code for the band edges and the permittivity, and pydefect 0.10.1 for the correction", "known_error": "Seven anion vacancies' levels were 0.6 eV from measured ones on average; formation energies were 0.5 eV off for Schottky and Frenkel pairs, nearly all in halides, and a like calculation of neutral oxygen vacancies was 0.8 eV off; those tests had no larger supercell."}, "notes": ["Only the nearest neighbours are listed, so longer bonds may be left out. An element's sites are numbered in the order in which the structure lists them. HSE06 often makes so wide a gap too narrow, by a few tenths of an eV or, in the widest, by over 2 eV, so levels may lie further from one edge or both than is given, and one just inside the true gap may be missed. The edges' error also passes into the formation energies of charged states, and of those with a shallow or localised carrier.", "The remaining notes are on the crystal's structure and ground state.", "A real form can lie above another if it is made at high pressure or temperature. DFT can also misrank two forms, as r²SCAN puts rutile above anatase, and hcp Co above bcc.", "The gap in r²SCAN is typically 20 to 30% too narrow, by our tests."], "caution": "Some of these results are doubtful; see the notes after them.", "structure": {"cell": {"a": 11.809, "b": 2.91, "c": 5.62, "beta": 104.05}, "sites": [["Al", "4i", 0.0904, 0, 0.2957], ["Al", "4i", 0.342, 0, 0.1828], ["O", "4i", 0.1606, 0, 0.6089], ["O", "4i", 0.1735, 0, 0.067], ["O", "4i", 0.4952, 0, 0.7573]], "relaxed_in": "r²SCAN", "starting_structure": "a measured one from the Crystallography Open Database"}, "values": {"host_band_gap_eV": 6.56, "stable_charges": [2, 0], "further_charges_may_be_stable": true, "transition_levels": [{"charges": "+2/0", "above_valence_band_eV": 3.48, "below_conduction_band_eV": 3.09}], "formation_energy_with_fermi_level_at_valence_band_top_eV": {"+2": -5.34, "+1": -1.8, "0": 1.62}, "formation_energy_with_fermi_level_in_mid_gap_eV": 1.23, "growth_for_these_energies": {"favours_the_defect": "most", "chemical_potentials_from_elements_at_0_K_eV": {"O": -5.48}, "in_equilibrium_with": ["elemental Al"]}, "opposite_growth": {"chemical_potentials_from_elements_at_0_K_eV": {"O": -1.1}, "in_equilibrium_with": ["O₂ gas at 1000 K and 1 bar"], "adds_to_formation_energy_eV": 4.38}, "capture_of_a_carrier": {"charge_before": 0, "captures": "hole", "zero_phonon_line_eV": 3.41, "relaxation_energy_eV": 1.64, "mean_phonon_energy_meV": 67, "huang_rhys_factor": 24.4, "classical_barrier_to_nonradiative_capture_eV": 0.48, "emission_peak_if_radiative_eV": 1.77, "emission_width_at_300_K_eV": 0.84}}, "ground_state": {"method": "r²SCAN", "program": "our DFT code", "energy_above_hull_meV_per_atom": 21, "magnetic_order": "none"}, "notes_on_the_results": {"notes": ["Charges from +2 to 0 were calculated, in a supercell of 100 atoms whose images lie 10.2 Å apart. There, at one mean-value k-point, away from Γ, VASP relaxed 30 defect structures with PBEsol, and then, with r²SCAN, the best at each charge that the defect held. A relaxation stops, often at its first step in the second functional, once it is predicted to gain under 4 meV more in the first or 8 meV in the second, and that gain is counted. One that runs out of steps may have up to 50 meV left. The size correction (after Kumagai and Oba) uses a static permittivity of 8.0 to 8.5 by axis. Each of three sites of O had its own search through the charges. The numbers here are for the site O1, on which the defect costs least in r²SCAN, to within 0.1 eV, in mid-gap.", "Aligned by the mean electrostatic potential, HSE06's valence-band top lies 0.91 eV below r²SCAN's, and its conduction-band bottom 0.09 eV above r²SCAN's, whose gap is 5.56 eV with the supercell's settings. Unless it is said below, a deep level stays put while those edges move, so its depth changes by that edge's shift.", "With r²SCAN, VASP also relaxed the states that are stable or nearly so in a larger supercell, of 190 atoms whose images lie 12.9 Å apart, and corrected them likewise. That changed their energies by +0.04 eV at +2, −0.01 eV at +1 and +0.01 eV at 0. The results include those changes, while the structures, the relaxation that follows a capture and any other state's energy are the first cell's. Counting from the valence-band top, the first cell alone gave (+2/0) at 3.49 eV.", "The level (+2/0) takes more than one electron at once, but there the charge +1 lies 0.06 eV higher, so near that a negative U isn't shown.", "At a charge of +2, one Al atom nearby moves 1.2 Å away from the site, and then has 3 O at 1.76 Å. At a charge of 0, its 3 nearest Al (at first 1.75 to 1.87 Å away) move by up to 0.2 Å inwards.", "At a charge of 0 the defect can capture a hole from the valence-band top, which frees 3.41 eV. The atoms then move, by 2.1 amu^½ Å in mass-weighted distance, and give 1.64 eV to phonons, so the emission peaks at 1.77 eV. Of that relaxation, 0.45 eV is the correction for the cell's size, mostly for the ions' polarisation beyond it. The motion and its forces are only those within the cell. By the forces that set off that motion, the phonons' mean energy is 67 meV, and so the Huang–Rhys factor is 24. That makes the band 0.78 eV wide at half its height in the cold, and 0.84 eV at 300 K. The two states' parabolas cross 0.48 eV up, which is the classical barrier to capture without light. Any error in HSE06's gap passes into these energies. This capture is at the level (+1/0), 3.41 eV above the valence-band top and 3.15 eV below the conduction-band bottom. That isn't among the levels above, since the state at a charge of +1 misses being stable by 0.06 eV where it comes nearest. In that state, with one unpaired electron, its 3 nearest Al (at first 1.75 to 1.87 Å away) move about 0.15 Å outwards. Stiff modes rule the phonons' mean energy, so the Huang–Rhys factor is a lower bound. The hole is taken from its band's edge, though by this method it first traps itself in this crystal, by 0.68 eV, which would lower the zero-phonon line by as much. In our tests in GaN, this method's emission peaks were 0.15 to 0.9 eV too low.", "No run was made at a negative charge, since the search stops where PBEsol shows no level of the defect's own for more electrons, so such a state isn't ruled out.", "The levels on the other sites are only for information, and are from r²SCAN's energies in the first supercell, counted from HSE06's valence-band top. On O2 it costs 0.16 eV more in mid-gap, and has (+2/0) at 3.53 eV. On O3 it costs 0.11 eV more in mid-gap, and has (+2/0) at 2.92 eV; (0/−1) at 6.55 eV. Another site is within 0.1 eV of the cheapest somewhere in the gap, and its donor level may differ from the reported site's by over 0.25 eV, so the real crystal may have both sites' levels.", "O₂ is taken as no richer than at 1000 K and 1 bar, and all else is at 0 K. With the Fermi level less than 2.67 eV above the valence-band top its energy is below zero, so it would form until it had pushed the Fermi level back.", "The remaining notes are on the crystal's structure and ground state.", "The crystal lies 21 meV per atom above another structure of this formula, a measured one (COD 2300448) in space group R-3c."]}, "run_times": {"this_property": ["Our DFT code, r²SCAN single point (10 atoms, 96 k-points): 4 s on 4 vCPUs (AMD EPYC 9R45).", "Our DFT code, HSE06 single point with band energies (10 atoms, 80 k-points, bands at 3 k-points): 26 s on 16 vCPUs (AMD EPYC).", "Our DFT code, r²SCAN single point with band energies (10 atoms, 200 k-points, bands at 4 k-points): 7 s on 4 vCPUs (AMD EPYC).", "Our DFT code, r²SCAN DFPT Γ-point phonons, permittivity and Born charges with their ground state (10 atoms, 96 k-points, further k-points of its own for the field's response): 26 s on 4 vCPUs (Intel Xeon 6975P-C).", "pydefect, finite-size charge corrections, 30 runs: 2 to 3 s each on 4 vCPUs (AMD EPYC), summing to 70 s.", "Its runs, timed or not, include those on the perfect crystal, and any on an element, but not those behind its hull of competing phases."]}}